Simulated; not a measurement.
{"formula": "NpAmO3", "space_group": "Pnma", "property": "orbital make-up of the electronic states", "method": {"name": "r²SCAN+U (U = 1 eV on Np), with Löwdin's projections of the states", "program": "dft", "known_error": "We haven't tested it with a U on an f shell, and without a U another choice of orbitals often changes a share by 10 to 60% of itself, and typically moves a centre by 0.1 eV, or by 0.3 for an early metal's d and 0.7 for a metal's p."}, "notes": ["The DFT code projects the states on free atoms' orbitals, made orthogonal by Löwdin's method, and our own script averages over energy, so counts and shares are approximate.", "A shell's centre is the mean energy of the middle 80% of its filled states, over all its element's atoms, and its marks are the means around their 10% and 90% points. Its count includes its share of the bonds, so a formally empty shell has one too.", "What a shell has below the lowest energy that is counted, as in the 2s bands of N, O and F, is left out, so its count can be short.", "Energies are from the valence-band top, and states are counted down to −12 eV. A shell may have gaps between its marks, so its centre is a mean and needn't be a level. Weight in a distant band can pull a mark far out, and the centre too.", "The U lowers the filled states of the shell that it acts on and raises the empty ones, so these figures depend on its size.", "In reality the 5f states of Np and Am are much changed by spin–orbit coupling and by correlation, which are left out, so their figures are only a rough guide.", "The shares of the highest filled and the lowest empty state are means over any states that are degenerate with them. Those within 0.3 eV can differ, since a flatter band nearby can outweigh that state.", "The rest of the states lies in shells that aren't named, such as most elements' outer s, or in no orbital, as between the atoms. Most metals' empty p shells aren't projected on, so their neighbours' counts and shares take in part of that weight.", "The d shells of Np and Am are wide enough to take in part of the neighbours' states, so their weight in the filled states can be too high.", "The remaining notes are on the crystal's structure and ground state.", "Nearly all the compounds of Am from which the hull is built are copies of like elements' compounds, so a missing competing phase is likelier than usual.", "A partly filled 5f shell has several states in r²SCAN, and a calculation can end in one that is up to 0.1 eV per atom above the lowest, with another gap and another ranking of the magnetic orders. In our tests against measurement, r²SCAN bound trivalent americium too weakly, by about 0.8 eV for each Am atom, and tetravalent by 0.4. So it can make americium divalent where it really isn't.", "The ground state's moments on neptunium and americium are the spins alone, without the orbital moments that spin–orbit coupling brings. The real moments on neptunium and americium, and their order, may be quite different, or they may vanish.", "r²SCAN puts the filled 5f levels of americium too high and the empty ones too low, so the real gap may be much wider than r²SCAN's, as it was by 1.5 to 2 eV in our tests of three dioxides.", "With spin–orbit coupling a gap in r²SCAN+U is usually too narrow, so it needn't be nearer the real one than the gap without.", "r²SCAN+U can choose the wrong magnetic order, or give one to a crystal that really has none."], "caution": "The crystal's structure or ground state is in some doubt; see the notes after the results.", "structure": {"cell": {"a": 6.142, "b": 8.595, "c": 5.95}, "sites": [["Np", "4a", 0, 0, 0], ["Am", "4c", 0.0511, 0.25, 0.4794], ["O", "4c", 0.4474, 0.25, 0.629], ["O", "8d", 0.1993, 0.5705, 0.6975]], "relaxed_in": "r²SCAN+U (U = 1 eV on Np)", "starting_structure": "a guess, made by putting other elements into another crystal's structure, with its cell estimated from like compounds, by learned potentials and a fit to DFT's volumes"}, "values": {"filled_shells": {"Np 6d": {"electrons_per_atom": 1.4, "centre_eV": -5.64, "lower_mark_eV": -6.5, "upper_mark_eV": -3.5}, "Np 5f": {"electrons_per_atom": 3.8, "centre_eV": -2.24, "lower_mark_eV": -4.9, "upper_mark_eV": -1.2}, "Am 6d": {"electrons_per_atom": 1.0, "centre_eV": -5.07, "lower_mark_eV": -6.3, "upper_mark_eV": -1.9}, "Am 5f": {"electrons_per_atom": 6.7, "centre_eV": -0.29, "lower_mark_eV": -0.9, "upper_mark_eV": -0.1}, "O 2p": {"electrons_per_atom": 4.7, "centre_eV": -4.97, "lower_mark_eV": -6.2, "upper_mark_eV": -3.9}}, "shares_within_0.3_eV_of_the_valence_band_top_percent": {"Am 5f": 91, "Np 5f": 3, "O 2p": 3, "Am 6d": 1, "Np 6d": 1, "the rest": 1}, "shares_within_0.3_eV_of_the_conduction_band_bottom_percent": {"Np 5f": 71, "Am 5f": 14, "Am 6d": 9, "O 2p": 3, "Np 6d": 2, "the rest": 1}, "shares_of_the_highest_filled_state_percent": {"Am 5f": 87, "O 2p": 8, "Np 5f": 2, "Am 6d": 1, "Np 6d": 1, "the rest": 1}, "shares_of_the_lowest_empty_state_percent": {"Np 5f": 79, "Am 6d": 12, "Am 5f": 8, "the rest": 1}, "other_spins_edge_below_the_valence_band_top_eV": 3.57, "other_spins_edge_above_the_conduction_band_bottom_eV": 1.06, "top_and_bottom_have_opposite_spins": false}, "ground_state": {"method": "r²SCAN+U", "program": "dft", "energy_above_hull_meV_per_atom": 22, "magnetic_order": "ferromagnetic"}, "notes_on_the_results": {"notes": ["The remaining notes are on the crystal's structure and ground state.", "The electrons with a U may settle in several states, and this is the lowest that a search found in this cell."]}, "run_times": {"this_property": ["r²SCAN+U single point with density of states (20 atoms, 100 k-points, 630-point k-mesh for the density of states, spin-polarised): 3.3 min on 16 vCPUs (Intel Xeon)."]}}